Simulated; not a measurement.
{"formula": "YScGe2O7", "space_group": "C2", "property": "elastic stiffness", "method": {"name": "r²SCAN, from the stresses under strains of about 1% with the atoms relaxed, at 0 K", "program": "dft", "known_error": "In our tests of r²SCAN on semiconductors and insulators without moments, the bulk modulus was typically 6% from the measured one (167 crystals), and the shear modulus 4%, mostly too high (57)."}, "notes": ["The constants are the independent ones, in Voigt's notation, with x along a and y in the plane of a and b.", "The first three moduli are a polycrystal's, as Hill's means of Reuss's and Voigt's bounds, and they give the sound speeds and the Debye temperature. The hydrostatic bulk modulus is a single crystal's, in the limit of zero pressure. The minimum conductivity is Cahill's estimate of what vibrations alone would carry in the same solid fully disordered, at high temperature, and isn't the crystal's.", "An elastically stable crystal can still have unstable vibrations.", "The remaining notes are on the crystal's structure and ground state.", "The gap in r²SCAN is typically 20 to 30% too narrow, by our tests."], "caution": "Some of these results are doubtful; see the notes after them.", "structure": {"cell": {"a": 6.824, "b": 8.824, "c": 4.885, "beta": 101.49}, "sites": [["Y", "2a", 0, 0, 0], ["Sc", "2a", 0, 0.6088, 0], ["Ge", "4c", 0.2279, 0.292, 0.4137], ["O", "2b", 0, 0.2335, 0.5], ["O", "4c", 0.1023, 0.7995, 0.2692], ["O", "4c", 0.214, 0.4584, 0.2174], ["O", "4c", 0.2384, 0.6359, 0.7938]], "relaxed_in": "r²SCAN", "starting_structure": "a calculated one from the Alexandria database"}, "values": {"bulk_modulus_GPa": 136, "shear_modulus_GPa": 47.0, "young_modulus_GPa": 126, "poisson_ratio": 0.35, "elastically_stable": true, "elastic_constants_GPa": {"C11": 264, "C12": 98.4, "C13": 113, "C22": 175, "C23": 108, "C33": 205, "C44": 42.6, "C55": 74.1, "C66": 51.4, "C15": -4.7, "C25": 38.5, "C35": 18.3, "C46": 29.2}, "density_g_per_cm3": 4.51, "hydrostatic_bulk_modulus_GPa": 130, "bulk_modulus_bounds_GPa": [130, 142], "shear_modulus_bounds_GPa": [38.8, 55.3], "universal_anisotropy_index": 2.2, "bulk_over_shear_modulus": 2.9, "young_moduli_along_x_y_z_GPa": [180, 96.1, 126], "linear_compressibilities_along_x_y_z_per_TPa": [1.21, 4.28, 2.19], "longitudinal_sound_speed_km_per_s": 6.64, "transverse_sound_speed_km_per_s": 3.23, "mean_sound_speed_km_per_s": 3.63, "debye_temperature_K": 458, "minimum_lattice_thermal_conductivity_W_per_m_K": 1.3}, "ground_state": {"method": "r²SCAN", "program": "dft", "energy_above_hull_meV_per_atom": 7, "magnetic_order": "none"}, "notes_on_the_results": {"notes": ["The crystal is so anisotropic that its polycrystal's shear modulus, and what follows from that, is only a rough guide."]}, "run_times": {"this_property": ["r²SCAN relaxation in a fixed cell for the elastic constants, 9 runs (11 atoms, 144 k-points): from 11 s (2 steps) to 29 s (6 steps) on 16 vCPUs (AMD EPYC), summing to 3.0 min."]}}